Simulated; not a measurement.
{"defect": "interstitial N", "place": "1.3 Å from the electrode's outer plane at interface 1", "stack": "monoclinic HfO₂(010) between W(110) electrodes", "series": ["Interstitial N, in a stack of monoclinic HfO₂(010) between W(110) electrodes, by its depth", "Interstitials at interface 1, in a stack of monoclinic HfO₂(010) between W(110) electrodes, by the element", "Interstitial N at the interface, for monoclinic HfO₂ between electrodes, by the electrode"], "model": "The clean cell has 243 atoms and an area of 107 Å², with sides of 10.6 and 10.2 Å. It repeats the electrode and the oxide with no vacuum, so it's a shorted capacitor with two interfaces, whose outer planes of metal are 21.1 Å apart. The electrode is 5 atomic planes of bcc W(110). It's strained by +1.9% and −1.6% in the plane, to fit the oxide, which has r²SCAN's lattice. The oxide has its exact formula, with no further oxygen for the electrode. From interface 1 to 2, its planes of 8 cations have 8, 16, 16, 16, 16, 16, 16 and 8 O atoms before, between and after them. The learned potential PET-MAD annealed its faces from 2200 K, with springs that kept the electrode whole and the layers from mixing. r²SCAN took the lowest of 3 such stacks, tried 14 local disturbances on it (none of the last round lowered it by over 0.06 eV), and relaxed its atoms and period. It is one model, and a real interface has many structures.", "method": "Plane-wave PAW DFT, with waves that fade out about a cutoff of 510 eV and end at 561, a shifted 2×2×1 k-mesh and 0.2 eV of Gaussian smearing, extrapolated to none. The meta-GGA r²SCAN relaxed all the atoms. The screened hybrid HSE06, the meta-GGA LAK and the GGA PBEsol are single points on its structures. Each functional's last run had a search for lower electronic states, and a free spin unless a note says otherwise. A hybrid gives the oxide the widest gap of these, and is the least suited to the metal. The learned potential PET-MAD tried it in 14 voids of this region, and relaxed 26 more starts around the best. r²SCAN relaxed 4 of the resulting forms. Before r²SCAN's lowest form was chosen, another learned potential relaxed 64 distortions of the best so far, and r²SCAN relaxed 3 of the new forms that it gave. The lattice is the clean stack's. Every formation energy includes r²SCAN's step to a 4×4×1 mesh, which is −0.06 eV. The oxide's band edges are its bulk's in the same functional, lined up by the potential at its inner atoms. The cell is neutral, so any charge on the defect comes from the electrodes, whose Fermi level sets it. Every value is for this cell's 9.4 × 10¹³ defects per cm², with no correction to a lone defect. Inside the oxide that density favours smaller charges, lowers a positive defect's levels and raises a negative one's. No value has vibrations or temperature.", "known_errors": "Against 10 measured barriers for electrons, in stacks with stoichiometric interfaces, HSE06 was 1.34 eV off on average (42% of their size), mostly too low. That failed our check, as it did no better between like cases than predicting no change. Against 8 measured barriers for electrons, in stacks with oxidised interfaces, HSE06 was 0.80 eV off on average (25% of their size), mostly too low. That failed our check, as it did no better between like cases than predicting no change. A defect's shift of the barrier had the measured sign in 9 of 9 cases in HSE06, as a median over sites, though 7 of those medians were under 0.1 eV. No formation energy or size of a shift was checked. Where this model's barriers differ from a real gate's, a defect inside the oxide can take another charge there, and its energy differs by about its charge times that. In r²SCAN, doubling the cell's area (at one k-point) lowered the formation energies of charged defects inside the oxide by 0.07 to 0.21 eV in HfO₂ (four cases, averaging 3.5% of their mean size) and by 0.4 to 0.5 eV in SiO₂ (three, 23%). It moved two in amorphous Al₂O₃ by −0.1 and +0.7 eV, the second of which had rebuilt the small cell's glass, and two at an interface by up to 0.06 eV. A harder search, from other random starts, agreed within 0.02 eV in 22 of 23 sampled cases, and lowered one O vacancy in a glass by 1.4 eV (23%). Both used only PET-MAD. Further starts from another learned potential lowered 5 of 50 cases by over 0.1 eV, by a median of 0.4 eV (19%) and up to 4.8, and the method says whether this case had those. No search annealed, so a lower form can still be missed, above all in a glass.", "conventions": "A formation energy exchanges atoms with N₂ molecules. Edges and peaks count from the Fermi level, and the near atoms' places from the defect, with z rising through the oxide from interface 1 to 2. The barrier runs from the Fermi level to the oxide's conduction edge. The bands' shift fades towards a far electrode because the two are shorted. The barrier's shift follows that of the bands back to the nearer interface, and a positive one raises the electrode's effective work function. A peak is one in the density of Kohn–Sham states on the oxide's atoms near the defect, between −5 and +2.8 eV, and isn't a charge transition level. An orbital of both spins that lay wholly on those atoms would count as two states.", "formation_energy_eV": {"HSE06": -2.78, "LAK": -2.55, "r²SCAN": -2.87, "PBEsol": -2.86}, "electron_barrier_of_the_clean_interface_eV": {"HSE06": 1.43, "LAK": 1.17, "r²SCAN": 1.04, "PBEsol": 0.79}, "shift_of_that_barrier_eV": {"HSE06": 0.11, "LAK": 0.12, "r²SCAN": 0.1, "PBEsol": 0.1}, "agreement_of_the_functionals": {"formation_energy": "the same sign in all, with a spread of 0.32 eV, or 12% of its mean size", "shift_of_the_barrier": "the same sign in all, with a spread of 0.02 eV, or 19% of its mean size"}, "relaxed_structure": {"r²SCAN": {"bonds_angstrom": {"N244": {"W66": 2.08, "Hf86": 2.12, "W70": 2.16, "W65": 2.16}}, "new_bonds_between_host_atoms_angstrom": {"O77–Hf86": 2.12}, "broken_bonds_angstrom": {"W70–Hf86": 4.22, "O78–Hf86": 3.41, "Hf86–O102": 3.05}, "largest_move_of_a_host_atom_angstrom": {"within 5 Å": 1.02, "beyond": 0.17}, "near_atoms_angstrom": {"N244": [0.0, 0.0, 0.0], "W66": [1.1, 1.27, -1.23], "Hf86": [1.29, -1.14, 1.24], "W70": [-1.63, 0.54, -1.3], "W65": [0.65, -1.39, -1.52], "O78": [-1.91, -2.17, 0.69], "O83": [-2.94, 0.48, 0.41], "Hf88": [-1.91, 1.55, 1.9], "O102": [-0.79, 0.2, 3.01], "W69": [-2.0, -2.22, -1.34], "O99": [1.94, 0.17, 2.65], "O92": [-0.18, 2.57, 2.42], "O94": [0.45, -2.41, 2.54], "W53": [-0.48, -0.44, -3.58], "W62": [3.5, -0.78, -1.09], "O82": [-1.88, 3.18, 0.67], "O77": [2.95, -2.27, 0.54]}}}, "other_minima_without_the_electronic_search": {"r²SCAN": [{"eV_higher": 0.11, "bonded_to": "two Hf and two W"}, {"eV_higher": 0.31, "bonded_to": "three W and two Hf"}, {"eV_higher": 0.57, "bonded_to": "two Hf and two W"}]}, "electrons": {"HSE06": {"oxide_edges_nearest_the_defect_in_the_clean_stack_eV": {"valence": -4.25, "conduction": 1.43}, "those_edges_as_the_layer_of_defects_shifts_them_eV": {"valence": -4.18, "conduction": 1.5}, "peaks_that_it_adds_in_that_gap": "none found", "bader_electrons_gained_by_the_electrode": -1.3, "bader_charges": {"N244": -1.61, "W66": 0.31, "Hf86": 2.46, "W70": 0.58, "W65": 0.07}, "their_changes_from_the_clean_stack": {"W66": 0.54, "Hf86": 0.17, "W70": 0.52, "W65": 0.41}, "spin_on_the_near_atoms_muB": 0.0, "shift_of_the_oxide's_bands_eV_by_distance_from_that_interface": {"5 Å": 0.07, "8 Å": 0.06, "11 Å": 0.06, "14 Å": 0.03, "17 Å": 0.01}}, "LAK": {"oxide_edges_nearest_the_defect_in_the_clean_stack_eV": {"valence": -3.63, "conduction": 1.17}, "those_edges_as_the_layer_of_defects_shifts_them_eV": {"valence": -3.55, "conduction": 1.25}, "peaks_that_it_adds_in_that_gap": "none found", "bader_electrons_gained_by_the_electrode": -1.35, "bader_charges": {"N244": -1.66, "W66": 0.33, "Hf86": 2.47, "W70": 0.59, "W65": 0.08}, "their_changes_from_the_clean_stack": {"W66": 0.57, "Hf86": 0.18, "W70": 0.55, "W65": 0.41}, "spin_on_the_near_atoms_muB": 0.01, "shift_of_the_oxide's_bands_eV_by_distance_from_that_interface": {"5 Å": 0.08, "8 Å": 0.07, "11 Å": 0.06, "14 Å": 0.03, "17 Å": 0.01}}, "r²SCAN": {"oxide_edges_nearest_the_defect_in_the_clean_stack_eV": {"valence": -3.54, "conduction": 1.04}, "those_edges_as_the_layer_of_defects_shifts_them_eV": {"valence": -3.47, "conduction": 1.11}, "peaks_that_it_adds_in_that_gap": "none found", "bader_electrons_gained_by_the_electrode": -1.28, "bader_charges": {"N244": -1.58, "W66": 0.31, "Hf86": 2.4, "W70": 0.57, "W65": 0.07}, "their_changes_from_the_clean_stack": {"W66": 0.53, "Hf86": 0.17, "W70": 0.51, "W65": 0.4}, "spin_on_the_near_atoms_muB": 0.0, "shift_of_the_oxide's_bands_eV_by_distance_from_that_interface": {"5 Å": 0.07, "8 Å": 0.06, "11 Å": 0.06, "14 Å": 0.03, "17 Å": 0.01}}, "PBEsol": {"oxide_edges_nearest_the_defect_in_the_clean_stack_eV": {"valence": -3.19, "conduction": 0.79}, "those_edges_as_the_layer_of_defects_shifts_them_eV": {"valence": -3.12, "conduction": 0.86}, "peaks_that_it_adds_in_that_gap": "none found", "bader_electrons_gained_by_the_electrode": -1.17, "bader_charges": {"N244": -1.5, "W66": 0.29, "Hf86": 2.28, "W70": 0.55, "W65": 0.07}, "their_changes_from_the_clean_stack": {"W66": 0.5, "Hf86": 0.17, "W70": 0.47, "W65": 0.37}, "spin_on_the_near_atoms_muB": 0.0, "shift_of_the_oxide's_bands_eV_by_distance_from_that_interface": {"5 Å": 0.07, "8 Å": 0.06, "11 Å": 0.05, "14 Å": 0.03, "17 Å": 0.01}}}, "run_times": ["survey of an interstitial's places with the learned potential PET-MAD (244 atoms): 186 s on 16 vCPUs (AMD EPYC).", "search of the defect's forms with the learned potential PET-MAD (244 atoms): 213 s on 16 vCPUs (Intel Xeon).", "relaxation with r²SCAN, 8 runs (243 to 244 atoms): 144 to 1,212 s each on 16 vCPUs (AMD EPYC, AMD EPYC 9755, Intel Xeon, Intel Xeon 6975P-C).", "single point with r²SCAN, 4 runs (243 to 244 atoms): 370 to 2,382 s each on 32 vCPUs (AMD EPYC, AMD EPYC 9755).", "relaxations with a learned potential, and not DFT (244 atoms): 6 s on one shared H100.", "single point with HSE06 (243 atoms): 525 s on one H200.", "run in the DFT code that needed a larger machine (244 atoms): 4,167 s on 60 vCPUs (AMD EPYC).", "single point with HSE06 (244 atoms): 295 s on one H100.", "single point with LAK, 2 runs (243 to 244 atoms): 4,608 to 4,647 s each on 32 vCPUs (AMD EPYC, AMD EPYC 9755).", "single point with PBEsol, 2 runs (243 to 244 atoms): 478 to 1,050 s each on 32 vCPUs (AMD EPYC, Intel Xeon)."]}